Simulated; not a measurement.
{"formula": "Cs3RbTe2O8", "space_group": "P-3m1", "property": "effective masses", "method": {"name": "r²SCAN without spin–orbit coupling or phonons, as the bare bands' conductivity masses, averaged over each edge's carriers at 300 K", "program": "The DFT code and BoltzTraP2 26.3.1", "known_error": "We have no test on bands as narrow as its holes', whose masses depend strongly on the functional, and whose real carriers often hop as small polarons, while in our tests the electrons' masses of 12 semiconductors were 8% off HSE06's."}, "notes": ["A carrier's mass is the harmonic mean over directions.", "The distance to the next band is the least at one k-point, among the states within 0.1 eV of the edge.", "The remaining notes are on the crystal's structure and ground state.", "The gap in r²SCAN is typically 20 to 30% too narrow, by our tests."], "structure": {"cell": {"a": 6.641, "c": 8.495}, "sites": [["Cs", "1a", 0, 0, 0], ["Cs", "2d", "1/3", "2/3", 0.3373], ["Rb", "1b", 0, 0, 0.5], ["Te", "2d", "1/3", "2/3", 0.791], ["O", "2d", "1/3", "2/3", 1.0044], ["O", "6i", 0.1858, 0.8142, 0.7114]], "relaxed_in": "r²SCAN", "starting_structure": "a calculated one, made by putting other elements into a structure from the Materials Project or the Crystallography Open Database and relaxing it with the learned potential PET-OMat"}, "values": {"electron_mass_mₑ": 0.61, "electron_masses_by_direction_mₑ": {"in the ab plane": 0.66, "along c": 0.54}, "electron_density_of_states_mass_mₑ": 0.6, "effective_density_of_conduction_states_at_300_K_per_cm3": 1.2e+19, "conduction_bottom_at": "Γ", "distance_to_the_next_conduction_band_eV": 0.83, "hole_mass_mₑ": 17, "hole_masses_by_direction_mₑ": {"in the ab plane": 22, "along c": 11}, "hole_density_of_states_mass_mₑ": 21, "effective_density_of_valence_states_at_300_K_per_cm3": 2.5e+21, "valence_top_at": "K", "distance_to_the_next_valence_band_eV": 0.0}, "ground_state": {"method": "r²SCAN", "program": "dft", "energy_above_hull_meV_per_atom": 0, "magnetic_order": "none"}, "notes_on_the_results": {"notes": ["The valence band comes within 0.02 eV of its top at Γ too."]}, "run_times": {"this_property": ["r²SCAN single point with band energies (14 atoms, 36 k-points, bands at 31 k-points): 13 s on 4 vCPUs (Intel Xeon).", "r²SCAN single point with band energies, 4 runs (14 atoms, 36 k-points): from 7 s (bands at 55 k-points) to 26 s (bands at 320 k-points) on 16 vCPUs (AMD EPYC), summing to 54 s.", "BoltzTraP2, band interpolation and Boltzmann transport (14 atoms, 10 bands, 177 irreducible k-points): 5 s on 4 vCPUs (AMD EPYC).", "Together these used 16 vCPU-minutes."]}}